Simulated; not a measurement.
{"material": "amorphous Ga₀.₆La₀.₄O₁.₅ on 4H-SiC", "family": "amorphous insulators on GaN and silicon carbide", "design": {"channel": "4H-SiC", "host": "Ga", "guest": "La", "share": 0.4, "nitrogen": 0}, "what": "one cell of amorphous Ga₀.₆La₀.₄O₁.₅", "formula": "Ga25La17O63", "method": "Quenched from the melt with the learned potential PET-MAD, which also gave the vibrations, and relaxed with its cell in r²SCAN (our DFT code). The gap with vibrations is from one snapshot, so its difference from the gap at rest is noisy. A gap is at Γ. It passes over one filled level for every 20 anions, and up to as many empty ones that are spread over fewer than ten atoms. The optical permittivity is from r²SCAN in VASP.", "check_against_measurements": {"summary": "Barriers for holes were compared with 18 photoemission values from three groups, mostly of simple oxides on GaN. A change of insulator within one group's values was 0.63 eV off, against 1.03 eV for predicting no change, but among the metal oxides alone it was hardly better than predicting no change. Barriers for electrons failed the same check (1.6 eV off, no better than no change), and oxynitrides, the interface's own dipole and the other properties are unchecked.", "properties": {"barrier for holes": {"bar": "missed, with an error in a change of 0.63 eV, where 0.5 was allowed and predicting no change gives 1.03", "least_change_taken_as_resolved": "0.65 eV"}}, "failed": {"barrier for electrons": "an error in a change of 1.63 eV, against a bar of 0.50 and 1.60 for predicting no change"}}, "known_limit": "Against 12 measured cases on GaN and SiC, ten of this method's conduction edges were within about 0.8 eV, as often high as low. MgO's was about 3 eV too low, and that of an oxide of Al and Ti 1.5 eV too high. So a change in the barrier for electrons between insulators was no better than predicting none.", "caveats": ["By our own rule, a cell is partly crystallised if its cations' strongest Bragg peak is over half a perfect crystal's. Glassy ones have 0.15 to 0.4 of it, and some lie between.", "The hybrid's gaps of these glasses can miss those of real films by about 2 eV either way. Silica's is 9.9 eV against a measured 8.9 (Afanas'ev and Stesmans, 2000), and MgO's barriers on GaN are 2.3 eV for holes and 0.1 for electrons, against a measured 1.2 and 2.8 (Supardan and colleagues, 2019)."], "quench_ps": 14.7, "partly_crystallised": false, "density_g_cm3": 5.384, "optical_permittivity_zz": 3.596, "gap_ev": {"r2scan": 3.502, "hse06": 4.546, "dielectric_dependent_pbe0": 5.542, "dielectric_dependent_pbe0_with_vibrations": 5.386}, "cations": {"Ga": {"anions_around": 4.28, "median_bond_angstrom": 1.873}, "La": {"anions_around": 6.824, "median_bond_angstrom": 2.493}}, "largest_force_left_ev_angstrom": 0.053, "structure_from_learned_potential": {"lattice_angstrom": [[11.676, 0.0, 0.0], [0.0, 11.676, 0.0], [0.0, 0.0, 11.676]], "sites_fractional": [["O", 0.8145, 0.2558, 0.4847], ["Ga", 0.9179, 0.8706, 0.0918], ["Ga", 0.5558, 0.9624, 0.892], ["La", 0.372, 0.5341, 0.4276], ["Ga", 0.3829, 0.0036, 0.6933], ["O", 0.836, 0.5021, 0.0058], ["O", 0.7242, 0.264, 0.7131], ["Ga", 0.2516, 0.4554, 0.0258], ["O", 0.1788, 0.7736, 0.1418], ["O", 0.7343, 0.5141, 0.6621], ["Ga", 0.8975, 0.7845, 0.3144], ["O", 0.5638, 0.5641, 0.8465], ["O", 0.0052, 0.7304, 0.4136], ["Ga", 0.1395, 0.2572, 0.1404], ["O", 0.5072, 0.7715, 0.4242], ["O", 0.7773, 0.2251, 0.0098], ["O", 0.9593, 0.1017, 0.6249], ["O", 0.9572, 0.5022, 0.2478], ["O", 0.3318, 0.3843, 0.5654], ["Ga", 0.791, 0.8652, 0.8938], ["O", 0.6192, 0.697, 0.1901], ["O", 0.7571, 0.3899, 0.2919], ["Ga", 0.1064, 0.0402, 0.9898], ["O", 0.0576, 0.0052, 0.4103], ["O", 0.4943, 0.2866, 0.1197], ["O", 0.4122, 0.0943, 0.2096], ["O", 0.6138, 0.174, 0.323], ["La", 0.924, 0.2954, 0.6602], ["O", 0.3125, 0.3662, 0.9152], ["O", 0.7908, 0.9452, 0.0333], ["O", 0.5564, 0.0254, 0.0358], ["Ga", 0.6269, 0.7788, 0.3221], ["La", 0.3653, 0.476, 0.7555], ["La", 0.8483, 0.0543, 0.4662], ["O", 0.2997, 0.7219, 0.5752], ["O", 0.0671, 0.7643, 0.6597], ["O", 0.956, 0.4861, 0.5451], ["O", 0.6333, 0.8217, 0.8973], ["La", 0.8794, 0.6616, 0.5678], ["O", 0.6806, 0.9757, 0.5259], ["Ga", 0.9224, 0.2251, 0.9577], ["La", 0.775, 0.5587, 0.1881], ["O", 0.6049, 0.4963, 0.076], ["O", 0.9896, 0.0997, 0.8972], ["O", 0.9442, 0.3507, 0.8585], ["O", 0.5853, 0.3511, 0.4949], ["La", 0.0185, 0.9577, 0.7447], ["Ga", 0.476, 0.4407, 0.1479], ["O", 0.2174, 0.3882, 0.1643], ["La", 0.7278, 0.0965, 0.1522], ["Ga", 0.6734, 0.9044, 0.6662], ["Ga", 0.1962, 0.6761, 0.6894], ["O", 0.5559, 0.2273, 0.8897], ["O", 0.4547, 0.4033, 0.2998], ["Ga", 0.5896, 0.1782, 0.7466], ["La", 0.3958, 0.1767, 0.9878], ["O", 0.4853, 0.8917, 0.636], ["Ga", 0.9785, 0.446, 0.9871], ["O", 0.2521, 0.005, 0.6066], ["O", 0.4896, 0.5999, 0.6161], ["Ga", 0.0074, 0.0507, 0.2634], ["La", 0.174, 0.8357, 0.4653], ["O", 0.032, 0.9836, 0.1191], ["O", 0.2726, 0.6669, 0.8265], ["O", 0.279, 0.6886, 0.3329], ["La", 0.1969, 0.1503, 0.4624], ["Ga", 0.4587, 0.7494, 0.5728], ["O", 0.3103, 0.9243, 0.3483], ["O", 0.1592, 0.9332, 0.8917], ["Ga", 0.6893, 0.2948, 0.3906], ["O", 0.8809, 0.152, 0.2787], ["O", 0.9229, 0.7313, 0.167], ["Ga", 0.3025, 0.8107, 0.2344], ["Ga", 0.4665, 0.2338, 0.2748], ["La", 0.1213, 0.5944, 0.2366], ["Ga", 0.1161, 0.4534, 0.5392], ["Ga", 0.4475, 0.2796, 0.5558], ["Ga", 0.6193, 0.6182, 0.7112], ["O", 0.4731, 0.1357, 0.6367], ["O", 0.6021, 0.9329, 0.2714], ["O", 0.3977, 0.1947, 0.4225], ["La", 0.1406, 0.7459, 0.9559], ["Ga", 0.4857, 0.9643, 0.1636], ["O", 0.4081, 0.0046, 0.8476], ["O", 0.1085, 0.185, 0.2758], ["La", 0.6798, 0.3849, 0.9241], ["O", 0.8242, 0.8934, 0.7411], ["O", 0.5157, 0.3489, 0.7017], ["O", 0.1731, 0.5208, 0.6686], ["O", 0.0016, 0.3064, 0.0749], ["Ga", 0.6543, 0.3841, 0.633], ["O", 0.6395, 0.025, 0.7727], ["O", 0.177, 0.4915, 0.4021], ["O", 0.083, 0.2963, 0.5266], ["O", 0.1985, 0.1536, 0.0393], ["La", 0.5226, 0.6805, 0.0183], ["O", 0.6811, 0.7452, 0.6449], ["O", 0.9405, 0.8142, 0.9355], ["La", 0.4956, 0.0023, 0.4342], ["La", 0.9516, 0.339, 0.3412], ["O", 0.4131, 0.8325, 0.1238], ["O", 0.3711, 0.5468, 0.0829], ["O", 0.767, 0.7253, 0.3841], ["O", 0.8756, 0.9344, 0.2742], ["O", 0.1099, 0.5344, 0.0035]]}, "structure_after_r2scan": {"lattice_angstrom": [[11.679, 0.133, -0.469], [0.133, 11.514, -0.093], [-0.469, -0.093, 11.747]], "sites_fractional": [["O", 0.7936, 0.2818, 0.5061], ["Ga", 0.9479, 0.8582, 0.0972], ["Ga", 0.5632, 0.9524, 0.8879], ["La", 0.3686, 0.5183, 0.4195], ["Ga", 0.3986, 0.0045, 0.676], ["O", 0.8295, 0.5228, 0.9986], ["O", 0.738, 0.2455, 0.7261], ["Ga", 0.2431, 0.446, 0.0106], ["O", 0.1551, 0.7782, 0.1355], ["O", 0.7396, 0.5004, 0.6599], ["Ga", 0.8843, 0.8061, 0.3332], ["O", 0.565, 0.5477, 0.8348], ["O", 0.9726, 0.7897, 0.4692], ["Ga", 0.1396, 0.2719, 0.1536], ["O", 0.5056, 0.7588, 0.4112], ["O", 0.7724, 0.2166, 0.02], ["O", 0.9566, 0.0987, 0.6438], ["O", 0.9539, 0.4983, 0.2365], ["O", 0.3279, 0.3567, 0.5641], ["Ga", 0.7958, 0.8404, 0.9025], ["O", 0.6025, 0.693, 0.1718], ["O", 0.7512, 0.4221, 0.3084], ["Ga", 0.1059, 0.046, 0.0179], ["O", 0.0608, 0.0355, 0.4229], ["O", 0.4617, 0.2759, 0.1091], ["O", 0.4151, 0.0744, 0.2143], ["O", 0.6196, 0.1813, 0.3095], ["La", 0.9357, 0.2928, 0.6799], ["O", 0.2862, 0.3497, 0.8972], ["O", 0.8027, 0.9219, 0.0414], ["O", 0.5516, 0.0128, 0.0319], ["Ga", 0.6152, 0.7655, 0.3099], ["La", 0.3773, 0.4496, 0.754], ["La", 0.8424, 0.0663, 0.4751], ["O", 0.3156, 0.7476, 0.5737], ["O", 0.1204, 0.7897, 0.7158], ["O", 0.9585, 0.5118, 0.5468], ["O", 0.6359, 0.8065, 0.896], ["La", 0.8476, 0.6697, 0.5675], ["O", 0.6953, 0.9605, 0.5262], ["Ga", 0.9133, 0.2243, 0.9707], ["La", 0.7694, 0.5685, 0.1794], ["O", 0.6025, 0.4787, 0.0654], ["O", 0.9876, 0.1008, 0.9133], ["O", 0.9187, 0.3509, 0.8684], ["O", 0.5775, 0.3602, 0.4843], ["La", 0.0075, 0.9502, 0.7683], ["Ga", 0.4758, 0.4339, 0.1347], ["O", 0.22, 0.404, 0.159], ["La", 0.7307, 0.0783, 0.1565], ["Ga", 0.6705, 0.8974, 0.6644], ["Ga", 0.2454, 0.6935, 0.6963], ["O", 0.5381, 0.2284, 0.8799], ["O", 0.465, 0.4046, 0.2867], ["Ga", 0.5979, 0.1742, 0.7495], ["La", 0.3802, 0.1632, 0.9666], ["O", 0.4979, 0.8955, 0.6177], ["Ga", 0.9689, 0.4558, 0.9875], ["O", 0.2652, 0.0215, 0.5882], ["O", 0.4774, 0.582, 0.6009], ["Ga", 0.0016, 0.0768, 0.2789], ["La", 0.1695, 0.8648, 0.4791], ["O", 0.0256, 0.9986, 0.1404], ["O", 0.3264, 0.6651, 0.8362], ["O", 0.2843, 0.6679, 0.3112], ["La", 0.2083, 0.1862, 0.4729], ["Ga", 0.4786, 0.7425, 0.5624], ["O", 0.3003, 0.912, 0.3473], ["O", 0.1656, 0.9442, 0.92], ["Ga", 0.6761, 0.3146, 0.3768], ["O", 0.8733, 0.1759, 0.2923], ["O", 0.9321, 0.7409, 0.1995], ["Ga", 0.2908, 0.8036, 0.2295], ["Ga", 0.4624, 0.2257, 0.2617], ["La", 0.116, 0.5899, 0.2203], ["Ga", 0.1149, 0.4741, 0.5468], ["Ga", 0.4618, 0.2748, 0.5474], ["Ga", 0.6126, 0.5882, 0.6977], ["O", 0.4886, 0.1302, 0.6248], ["O", 0.5973, 0.9216, 0.2653], ["O", 0.403, 0.196, 0.4075], ["La", 0.173, 0.7477, 0.9439], ["Ga", 0.4795, 0.9474, 0.1489], ["O", 0.4143, 0.9924, 0.8301], ["O", 0.1029, 0.2128, 0.2881], ["La", 0.6851, 0.3811, 0.9129], ["O", 0.8196, 0.8545, 0.7463], ["O", 0.541, 0.3437, 0.6891], ["O", 0.2047, 0.5405, 0.6623], ["O", 0.0015, 0.3173, 0.0752], ["Ga", 0.6821, 0.3565, 0.6148], ["O", 0.6487, 0.0166, 0.7797], ["O", 0.1628, 0.4865, 0.403], ["O", 0.0815, 0.3138, 0.5535], ["O", 0.2022, 0.161, 0.0631], ["La", 0.5069, 0.6696, 0.9913], ["O", 0.6484, 0.7303, 0.6355], ["O", 0.9581, 0.8037, 0.9443], ["La", 0.487, 0.9941, 0.4163], ["La", 0.944, 0.3618, 0.3618], ["O", 0.3875, 0.8243, 0.1104], ["O", 0.3696, 0.5362, 0.0542], ["O", 0.7612, 0.7161, 0.3712], ["O", 0.8609, 0.9576, 0.2943], ["O", 0.1047, 0.5379, 0.989]]}, "run_times": ["r²SCAN and HSE06 on the channel's crystal in our DFT code (8 atoms): 8 s on 16 vCPUs (Intel Xeon).", "melt, quench and vibrations of the glass with PET-MAD, 6 runs (105 atoms): 949 to 1,960 s each on 4 vCPUs (AMD EPYC, Intel Xeon).", "r²SCAN relaxation of the glass in our DFT code, 6 runs (105 atoms): 133 to 322 s each on 16 vCPUs (AMD EPYC).", "levels of the glass in our DFT code, once with HSE06 and twice with dielectric-dependent PBE0, 6 runs (105 atoms): 443 to 688 s each on 16 vCPUs (AMD EPYC, Intel Xeon).", "melt and quench of the insulator on the channel with PET-MAD, 10 runs (280 atoms): 864 to 2,661 s each on 16 vCPUs (AMD EPYC, Intel Xeon).", "r²SCAN relaxation of the stack in our DFT code, 10 runs (376 atoms): 173 to 838 s each on 16 vCPUs (Intel Xeon)."]}